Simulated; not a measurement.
{"formula": "Ga2O3", "space_group": "R-3c", "property": "point defect", "of": {"defect": "interstitial Ga"}, "method": {"name": "HSE06 supercell at one k-point, with the atoms relaxed from where r²SCAN left them after a search in PBEsol, and corrected for its size, with r²SCAN's changes of energy in a larger supercell of 190 atoms", "program": "VASP 6.6.1, with our DFT code for the band gap and the permittivities, and pydefect 0.10.1 for the correction", "known_error": "This sort of defect wasn't checked systematically, but donors' levels deeper than 0.1 eV were 0.3 eV from measured ones on average, and anion vacancies' 0.5 eV; those tests had no larger supercell and no relaxation in the hybrid."}, "notes": ["Charges from +3 to +1 were calculated, in a supercell of 80 atoms whose images lie 10.0 Å apart. There, at one mean-value k-point, away from Γ, VASP relaxed seven defect structures with PBEsol, and then, with r²SCAN, the best at each charge that the defect held. A relaxation stops, often at its first step in the second functional, once it is predicted to gain under 4 meV more in the first or 8 meV in the second, and that gain is counted. One that runs out of steps may have up to 50 meV left. The size correction (after Kumagai and Oba) uses a static permittivity of 12.3 to 18.0 by axis.", "Only the nearest neighbours are listed, so longer bonds may be left out.", "The remaining notes are on the crystal's structure and ground state.", "The measured crystal that matches it was made under high pressure, and may be only metastable at normal pressure.", "A real form can lie above another if it is made at high pressure or temperature. DFT can also misrank two forms, as r²SCAN puts rutile above anatase, and hcp Co above bcc.", "The gap in r²SCAN is typically 20 to 30% too narrow, by our tests."], "caution": "Some of these results are doubtful; see the notes after them.", "structure": {"cell": {"a": 4.985, "c": 13.441}, "sites": [["Ga", "12c", 0, 0, 0.1446], ["O", "18e", 0.3036, 0, 0.25]], "relaxed_in": "r²SCAN", "starting_structure": "a measured one from the Crystallography Open Database"}, "values": {"host_band_gap_eV": 4.62, "stable_charges": null, "transition_levels": [{"charges": "+3/+2", "above_valence_band_eV": null, "below_conduction_band_eV": null}, {"charges": "+2/+1", "above_valence_band_eV": null, "below_conduction_band_eV": null}, {"charges": "+1/0", "above_valence_band_eV": null, "below_conduction_band_eV": null}]}, "ground_state": {"method": "r²SCAN", "program": "our DFT code", "energy_above_hull_meV_per_atom": 18, "magnetic_order": "none"}, "notes_on_the_results": {"notes": ["VASP then relaxed the perfect cell and two of the defect's structures in HSE06, on the same lattice. The perfect cell's atoms hardly moved. The valence-band top is the perfect cell's highest level, moved by r²SCAN's step from its k-point to the true top, and the gap of 4.6 eV is HSE06's by our DFT code.", "With r²SCAN, VASP also relaxed the states that are stable or nearly so in a larger supercell, of 190 atoms whose images lie 13.3 Å apart, and corrected them likewise. That changed their energies by +0.13 eV at +3 and −0.05 eV at +2. HSE06 wasn't run in that cell, and its energies at those charges are given the same changes. A still larger cell might move a level by up to as much again, either way.", "As the Fermi level rises through the gap, the defect's charge seems to go from +3 to +2, then +1, then 0. (+3/+2) isn't settled: at a charge of +2, the study in r²SCAN, with self-interaction taken out, traps its electron, and the hybrid binds it less than that study does, and by under 0.6 eV if at all, starting from a structure from that study. (+2/+1) isn't settled: at a charge of +2, the study in r²SCAN, with self-interaction taken out, traps its electron, and the hybrid binds it less than that study does, and by under 0.6 eV if at all, starting from a structure from that study. (+1/0) isn't settled: at a charge of +1, a further electron may well be held like the one before it, but this method can't show by how much. It isn't known whether the defect can turn negative.", "Counting from the valence-band top, the study from r²SCAN's energies, in the same gap, has (+3/+2) at 4.30 eV; (+2/+1) not settled; (+1/0) not settled. That study's energy at a charge of +2 isn't plain r²SCAN's, whose self-interaction tends to spread a carrier. The trapped electron's energy is taken from its orbital, as calculated in the same structure without that carrier. Not all of that study's levels are settled.", "At a charge of +3, it has 6 O at 1.96 Å.", "The defect's own relaxation in HSE06 gained 0.02 eV at +3. With self-interaction taken out, the study in r²SCAN traps an electron 0.32 eV from the conduction-band bottom, at a charge of +2. Methods can differ by half an eV or more on such a carrier, even on one structure.", "These further numbers aren't settled. A state at a charge of +2 isn't counted, since a carrier is bound less than in r²SCAN with its self-interaction taken out. If it is counted, then by HSE06's own states, at +3 and +2, (+3/+2) lies 0.16 eV inside the conduction band.", "HSE06 often makes so wide a gap too narrow, by a few tenths of an eV or, in the widest, by over 2 eV, so levels may lie further from one edge or both than is given, and one just inside the true gap may be missed.", "The remaining notes are on the crystal's structure and ground state.", "The crystal lies 18 meV per atom above another structure of this formula, a measured one (COD 2004987) in space group C2/m."]}, "run_times": {"this_property": ["Our DFT code, r²SCAN single point (10 atoms, 98 k-points): 4 s on 4 vCPUs (AMD EPYC).", "Our DFT code, HSE06 single point with band energies (10 atoms, 4×4×4 k-mesh, bands at 1 k-point): 14 s on 16 vCPUs (AMD EPYC).", "Our DFT code, r²SCAN single point with band energies (10 atoms, 6×6×6 k-mesh, bands at 4 k-points): 6 s on 4 vCPUs (AMD EPYC).", "Our DFT code, r²SCAN DFPT Γ-point phonons, permittivity and Born charges with their ground state (10 atoms, 98 k-points, 98-point k-mesh for the density and further k-points of its own for the field's response): 11 s on 16 vCPUs (AMD EPYC).", "pydefect, finite-size charge corrections, 16 runs: 2 to 4 s each on 4 vCPUs, summing to 40 s.", "Its runs, timed or not, include those on the perfect crystal, and the semilocal search for the defect's structures."]}}